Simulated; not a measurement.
{"formula": "BaMgS2", "space_group": "Pnma", "property": "infrared spectrum", "method": {"name": "r²SCAN+rVV10, from the harmonic vibrations at Γ and the Born charges, with the response to a field in r²SCAN", "program": "dft", "known_error": "In our tests of r²SCAN on 200 measured infrared and Raman lines of 41 crystals, half of the frequencies were within 1.6% and nine in ten within 7%, soft ones worst, but no intensity was compared with a measurement."}, "notes": ["By symmetry, the optical modes are 8Ag + 4B1g + 8B2g + 4B3g, seen in Raman spectra alone; 7B1u + 3B2u + 7B3u, seen in infrared spectra alone; and 4Au, seen in neither.", "Only a few kinds of bond are examined in naming a mode's motion, so it may also stretch others.", "The lines are at their harmonic, transverse frequencies. Stability away from Γ wasn't calculated. Intensities are areas, averaged over directions and for a mole of the formula as it's written. A relative one has the largest as 100, and is null where symmetry forbids the line. Brackets give the direction of the field that is absorbed. Only the main shares of the kinetic energy are given.", "The remaining notes are on the crystal's structure and ground state.", "The gap in r²SCAN+rVV10 is typically 20 to 30% too narrow, by our tests."], "structure": {"cell": {"a": 7.192, "b": 4.126, "c": 14.019}, "sites": [["Ba", "4c", 0.1885, 0.25, 0.1308], ["Mg", "4c", 0.2917, 0.25, 0.8666], ["S", "4c", 0.0515, 0.25, 0.7421], ["S", "4c", 0.2543, 0.25, 0.4584]], "relaxed_in": "r²SCAN+rVV10", "starting_structure": "a calculated one from the Open Quantum Materials Database"}, "values": {"infrared_active_lines": 17, "strongest_line_cm-1": 329, "its_intensity_km_per_mol": 355, "total_intensity_km_per_mol": 1554, "highest_polar_longitudinal_frequency_cm-1": 436, "lines": [{"frequency_cm-1": 28, "symmetry": "Ag", "relative_intensity": null, "raman_active": true, "kinetic_energy": "Ba 71%, S 17%"}, {"frequency_cm-1": 61, "symmetry": "B1g", "relative_intensity": null, "raman_active": true, "kinetic_energy": "Ba 85%"}, {"frequency_cm-1": 74, "symmetry": "Au", "relative_intensity": null, "raman_active": false, "kinetic_energy": "Ba 89%"}, {"frequency_cm-1": 77, "symmetry": "B2g", "relative_intensity": null, "raman_active": true, "kinetic_energy": "Ba 88%"}, {"frequency_cm-1": 80, "symmetry": "B3g", "relative_intensity": null, "raman_active": true, "kinetic_energy": "Ba 96%"}, {"frequency_cm-1": 82, "symmetry": "B3u (∥ a)", "relative_intensity": 21, "raman_active": false, "kinetic_energy": "S 73%, Ba 23%"}, {"frequency_cm-1": 82, "symmetry": "B1u (∥ c)", "relative_intensity": 0, "raman_active": false, "kinetic_energy": "Ba 83%"}, {"frequency_cm-1": 87, "symmetry": "B2g", "relative_intensity": null, "raman_active": true, "kinetic_energy": "Ba 92%"}, {"frequency_cm-1": 89, "symmetry": "Ag", "relative_intensity": null, "raman_active": true, "kinetic_energy": "Ba 70%, S 21%"}, {"frequency_cm-1": 92, "symmetry": "Ag", "relative_intensity": null, "raman_active": true, "kinetic_energy": "S 46%, Ba 34%, Mg 20%"}, {"frequency_cm-1": 95, "symmetry": "B3u (∥ a)", "relative_intensity": 1, "raman_active": false, "kinetic_energy": "Ba 88%"}, {"frequency_cm-1": 96, "symmetry": "B1u (∥ c)", "relative_intensity": 0, "raman_active": false, "kinetic_energy": "S 86%"}, {"frequency_cm-1": 115, "symmetry": "B1g", "relative_intensity": null, "raman_active": true, "kinetic_energy": "S 51%, Mg 46%"}, {"frequency_cm-1": 120, "symmetry": "B2u (∥ b)", "relative_intensity": 9, "raman_active": false, "kinetic_energy": "S 36%, Mg 34%, Ba 30%"}, {"frequency_cm-1": 124, "symmetry": "Au", "relative_intensity": null, "raman_active": false, "kinetic_energy": "S 52%, Mg 39%"}, {"frequency_cm-1": 126, "symmetry": "B2g", "relative_intensity": null, "raman_active": true, "kinetic_energy": "S 65%, Mg 30%"}, {"frequency_cm-1": 133, "symmetry": "B3g", "relative_intensity": null, "raman_active": true, "kinetic_energy": "S 50%, Mg 47%"}, {"frequency_cm-1": 140, "symmetry": "B1u (∥ c)", "relative_intensity": 35, "raman_active": false, "kinetic_energy": "S 45%, Ba 38%, Mg 17%"}, {"frequency_cm-1": 143, "symmetry": "B2g", "relative_intensity": null, "raman_active": true, "kinetic_energy": "S 91%"}, {"frequency_cm-1": 145, "symmetry": "B3g", "relative_intensity": null, "raman_active": true, "kinetic_energy": "S 99%"}, {"frequency_cm-1": 146, "symmetry": "Au", "relative_intensity": null, "raman_active": false, "kinetic_energy": "S 95%"}, {"frequency_cm-1": 147, "symmetry": "B3u (∥ a)", "relative_intensity": 2, "raman_active": false, "kinetic_energy": "Mg 46%, S 43%"}, {"frequency_cm-1": 162, "symmetry": "Ag", "relative_intensity": null, "raman_active": true, "kinetic_energy": "S 72%"}, {"frequency_cm-1": 165, "symmetry": "B2u (∥ b)", "relative_intensity": 42, "raman_active": false, "kinetic_energy": "S 88%"}, {"frequency_cm-1": 166, "symmetry": "B1g", "relative_intensity": null, "raman_active": true, "kinetic_energy": "S 85%"}, {"frequency_cm-1": 172, "symmetry": "B3u (∥ a)", "relative_intensity": 42, "raman_active": false, "kinetic_energy": "S 89%"}, {"frequency_cm-1": 181, "symmetry": "Ag", "relative_intensity": null, "raman_active": true, "kinetic_energy": "S 84%"}, {"frequency_cm-1": 199, "symmetry": "Ag", "relative_intensity": null, "raman_active": true, "kinetic_energy": "S 81%"}, {"frequency_cm-1": 211, "symmetry": "B3u (∥ a)", "relative_intensity": 0, "raman_active": false, "kinetic_energy": "S 65%, Mg 28%"}, {"frequency_cm-1": 230, "symmetry": "B2g", "relative_intensity": null, "raman_active": true, "kinetic_energy": "S 86%"}, {"frequency_cm-1": 236, "symmetry": "B1u (∥ c)", "relative_intensity": 26, "raman_active": false, "kinetic_energy": "S 90%"}, {"frequency_cm-1": 258, "symmetry": "B1u (∥ c)", "relative_intensity": 34, "raman_active": false, "kinetic_energy": "Mg 57%, S 42%"}, {"frequency_cm-1": 280, "symmetry": "B2g", "relative_intensity": null, "raman_active": true, "kinetic_energy": "Mg 78%, S 20%", "motion": "stretches Mg–S"}, {"frequency_cm-1": 292, "symmetry": "B1u (∥ c)", "relative_intensity": 6, "raman_active": false, "kinetic_energy": "Mg 60%, S 39%", "motion": "stretches Mg–S"}, {"frequency_cm-1": 296, "symmetry": "B2g", "relative_intensity": null, "raman_active": true, "kinetic_energy": "S 75%, Mg 24%"}, {"frequency_cm-1": 327, "symmetry": "Ag", "relative_intensity": null, "raman_active": true, "kinetic_energy": "Mg 54%, S 45%", "motion": "stretches Mg–S"}, {"frequency_cm-1": 329, "symmetry": "B2u (∥ b)", "relative_intensity": 100, "raman_active": false, "kinetic_energy": "Mg 52%, S 48%", "motion": "stretches Mg–S"}, {"frequency_cm-1": 331, "symmetry": "Au", "relative_intensity": null, "raman_active": false, "kinetic_energy": "Mg 54%, S 46%", "motion": "stretches Mg–S"}, {"frequency_cm-1": 333, "symmetry": "B1g", "relative_intensity": null, "raman_active": true, "kinetic_energy": "Mg 50%, S 50%", "motion": "stretches Mg–S"}, {"frequency_cm-1": 334, "symmetry": "B3g", "relative_intensity": null, "raman_active": true, "kinetic_energy": "Mg 52%, S 48%", "motion": "stretches Mg–S"}, {"frequency_cm-1": 335, "symmetry": "B3u (∥ a)", "relative_intensity": 41, "raman_active": false, "kinetic_energy": "S 59%, Mg 41%", "motion": "stretches Mg–S"}, {"frequency_cm-1": 370, "symmetry": "Ag", "relative_intensity": null, "raman_active": true, "kinetic_energy": "Mg 66%, S 33%", "motion": "stretches Mg–S"}, {"frequency_cm-1": 381, "symmetry": "B3u (∥ a)", "relative_intensity": 27, "raman_active": false, "kinetic_energy": "Mg 67%, S 32%", "motion": "stretches Mg–S"}, {"frequency_cm-1": 403, "symmetry": "B1u (∥ c)", "relative_intensity": 50, "raman_active": false, "kinetic_energy": "S 58%, Mg 42%", "motion": "stretches Mg–S"}, {"frequency_cm-1": 426, "symmetry": "B2g", "relative_intensity": null, "raman_active": true, "kinetic_energy": "S 52%, Mg 48%", "motion": "stretches Mg–S"}]}, "ground_state": {"method": "r²SCAN+rVV10", "program": "dft", "energy_above_hull_meV_per_atom": 19, "magnetic_order": "none"}, "notes_on_the_results": {"notes": ["The Born charges, as means over directions and each element's atoms, are 2.59 for Ba, 1.94 for Mg and −2.27 for S. A line's dipole needn't follow from the mean Born charges, since their principal values run from −2.62 to −1.78 for S."]}, "run_times": {"this_property": ["r²SCAN+rVV10 finite-difference Γ-point phonons with their ground state (16 atoms, 48 k-points): 2.0 min on 16 vCPUs (Intel Xeon).", "r²SCAN DFPT permittivity and Born charges with their ground state (16 atoms, 48 k-points, further k-points of its own for the field's response): 2.1 min on 16 vCPUs (Intel Xeon).", "Together these used 67 vCPU-minutes."]}}